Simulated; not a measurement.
{"formula": "C13H10N2O3", "space_group": "P-1", "property": "spin–orbit splittings at the band edges", "method": {"name": "r²SCAN with spin–orbit coupling", "program": "dft", "known_error": "In our tests on 11 semiconductors with no atom heavier than tellurium, r²SCAN's split-off energies were typically 5% under the measured ones (in Carrier and Wei, arXiv:cond-mat/0403409), while its gaps are usually too narrow, and its spin splittings have had only one test against measurement (Sakano et al., arXiv:1205.3005)."}, "notes": ["The bands, and so the gap, were made self-consistent with spin–orbit coupling, with no atom moved.", "The crystal has an inversion, which with time reversal keeps every level twofold, so no band's spins are split.", "Coordinates of k are in the reciprocal axes of the conventional cell."], "caution": "The crystal's structure or ground state is in some doubt; see the notes after the results.", "structure": {"cell": {"a": 5.196, "b": 7.904, "c": 12.945, "alpha": 100.91, "beta": 98.59, "gamma": 92.15}, "sites": [["C", "2i", 0.0651, 0.4507, 0.1563], ["C", "2i", 0.0793, 0.3527, 0.7008], ["C", "2i", 0.1195, 0.441, 0.806], ["C", "2i", 0.1465, 0.6266, 0.3677], ["C", "2i", 0.2037, 0.9345, 0.8046], ["C", "2i", 0.1993, 0.8456, 0.701], ["C", "2i", 0.288, 0.4287, 0.2252], ["C", "2i", 0.3302, 0.5158, 0.3308], ["C", "2i", 0.4005, 0.063, 0.8475], ["C", "2i", 0.3936, 0.8838, 0.6434], ["C", "2i", 0.4089, 0.7889, 0.5336], ["C", "2i", 0.4043, 0.896, 0.2078], ["C", "2i", 0.4077, 0.9887, 0.3098], ["H", "2i", 0.0102, 0.754, 0.5011], ["H", "2i", 0.0336, 0.3818, 0.0743], ["H", "2i", 0.0472, 0.7439, 0.6673], ["H", "2i", 0.0587, 0.9049, 0.8516], ["H", "2i", 0.2227, 0.2687, 0.6706], ["H", "2i", 0.2975, 0.4281, 0.8584], ["H", "2i", 0.2566, 0.9634, 0.355], ["H", "2i", 0.2545, 0.7947, 0.1711], ["H", "2i", 0.4303, 0.343, 0.196], ["H", "2i", 0.5048, 0.4998, 0.3839], ["O", "2i", 0.2446, 0.1096, 0.0074], ["O", "2i", 0.3798, 0.2224, 0.4989], ["O", "2i", 0.4391, 0.7168, 0.0099], ["N", "2i", 0.1783, 0.719, 0.474], ["N", "2i", 0.4029, 0.1589, 0.956]], "relaxed_in": "r²SCAN+rVV10", "starting_structure": "a measured one from the Crystallography Open Database"}, "values": {"r²SCAN_gap_without_the_coupling_eV": 1.99, "r²SCAN_gap_with_the_coupling_eV": 1.99, "valence_top_at": "near k = (−0.04, 0.04, 0.29)", "conduction_bottom_at": "near k = (0.46, 0.38, 0.04)", "valence_spin_splitting_meV": 0, "valence_spin_splitting_coefficient_α_eV_Å": 0, "conduction_spin_splitting_meV": 0, "conduction_spin_splitting_coefficient_α_eV_Å": 0}, "ground_state": {"method": "r²SCAN+rVV10", "program": "dft", "energy_above_hull_meV_per_atom": 314, "magnetic_order": "none"}, "notes_on_the_results": {"notes": ["Without the coupling, neither edge is a threefold level that lies clear of the other bands, so no split-off energy is given.", "The remaining notes are on the crystal's structure and ground state.", "Its volume ends 8% smaller and its cell's b ends 6% shorter than in the measured structure from which it began. The calculation leaves out thermal and zero-point expansion.", "In our tests on crystals of molecules, so narrow a gap in r²SCAN+rVV10 was typically 25 to 40% narrower than HSE06's, which may itself be too narrow."]}, "run_times": {"this_property": ["r²SCAN single point, 2 runs (56 atoms): 12 s (20 k-points) and 30 s (96 k-points) on 16 vCPUs (Intel Xeon).", "r²SCAN single point with band energies, 3 runs (56 atoms, 20 k-points): from 7 s (bands at 15 k-points) to 39 s (bands at 110 k-points) on 16 vCPUs, summing to 70 s.", "r²SCAN+SOC single point with band energies (56 atoms, 20 k-points, with a search for the band edges over many further k-points): 32 s on 16 vCPUs (Intel Xeon).", "Together these used 38 vCPU-minutes."]}}